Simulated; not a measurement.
{"formula": "TaCo4Ir", "space_group": "F-43m", "property": "electric field gradients and quadrupole couplings", "method": {"name": "r²SCAN", "program": "dft", "known_error": "In our tests on 74 crystals, none a known magnet or with a U, 83 quadrupole couplings lay typically 10% from the measured ones, but small ones can be far off, and in four salts with nearly degenerate d orbitals Fe's Mössbauer splittings were mostly 1.6 to 3 times too large."}, "notes": ["The gradients are for atoms at rest. Vzz is the tensor's principal value of largest size. A coupling is the size of eQVzz/h, for the isotope's tabulated quadrupole moment Q (Stone, IAEA, INDC(NDS)-0833, 2021).", "Spin–orbit coupling is left out, which can move the gradients at and beside Ta and Ir. In our tests it moved some heavy elements' by next to nothing, and Bi's in Bi₂Se₃ by over half.", "The gradients are those of the magnetic state, whose order, uneven filling of the orbitals or slight distortion can give a site a gradient or an asymmetry that the structure's symmetry forbids. Where it makes a site's atoms differ, the largest is given. An NQR line leaves out the hyperfine field of that order, which would split it.", "The remaining notes are on the crystal's structure and ground state.", "r²SCAN puts the magnetic metals Cr, Fe and Co too low in energy beside many of their compounds, so one that has been made can seem unstable, most of all where that element is among its competing phases.", "r²SCAN can give a metal moments that are too large, or that the real one lacks, and can choose the wrong order."], "values": {"sites": {"Ta": {"Vzz_1e21_V_per_m2": 0.0}, "Co": {"Vzz_1e21_V_per_m2": -4.36, "asymmetry": 0.0, "Vzz_axis": "along ⟨111⟩", "isotope": "59Co", "quadrupole_coupling_size_MHz": 44.3, "highest_NQR_line_MHz": 9.49}, "Ir": {"Vzz_1e21_V_per_m2": 0.0}}}, "structure": {"cell": {"a": 6.662}, "sites": [["Ta", "4a", 0, 0, 0], ["Co", "16e", 0.6248, 0.6248, 0.6248], ["Ir", "4c", 0.25, 0.25, 0.25]], "relaxed_in": "r²SCAN", "starting_structure": "a calculated one from the Alexandria database"}, "ground_state": {"method": "r²SCAN", "program": "dft", "energy_above_hull_meV_per_atom": 16, "magnetic_order": "ferromagnetic"}, "notes_on_the_results": {"notes": ["Among the atoms of Co, Vzz lies along 4 different directions.", "By Löwdin's projections, Co's d orbitals hold 7.71 electrons, and dxy + dx²−y² − (dxz + dyz)/2 − dz² is −0.07, with z along the axis of Vzz. These counts move charge from anions to cations, so they compare only between sites with like neighbours, and to about 0.03 electron. A positive imbalance makes Vzz more positive, but uneven p orbitals, which aren't counted, often outweigh it."]}, "run_times": {"this_property": ["r²SCAN single point with electric field gradients, 2 runs (6 atoms, spin-polarised): 91 s (14×14×14 k-mesh) and 2.2 min (17×17×17 k-mesh) on 4 vCPUs (Intel Xeon).", "r²SCAN single point (6 atoms, 11×11×11 k-mesh, spin-polarised): 55 s on 4 vCPUs (Intel Xeon).", "Together these used 19 vCPU-minutes."]}}